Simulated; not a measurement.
{"material": "I4/mmm TiAl₃(101) on Pbcn V₂C(110)", "family": "joints between two conductors", "design": {"substrate": "V2C", "film": "TiAl3", "fit": 1}, "method": "One abrupt interface between two stoichiometric slabs in vacuum, at 0 K, with the film strained to the substrate. Indices are on the axes of each space group's standard setting. Each crystal was relaxed beforehand in r²SCAN+rVV10 in VASP. The learned potential PET-MAD ranked its faces and endings, and with D3 chose the arrangement, and but for magnetic metals and some other magnets set the film's thinning and inner displacements and each slab's far face, which DFT holds as they are. r²SCAN+rVV10 in our DFT code (PAW, 480 eV, dipole correction) relaxed up to 6 Å on each side of the interface, and the same atoms of each slab alone, for up to three pairs of endings. The values are those of the pair with the highest work of separation less the cost of its two cuts, which is the potential's less what the bare slabs gain in DFT.", "check_against_measurements": {"summary": "The works were compared with published values for 30 pairs. The 6 pairs of solid elements, whose values rest on estimated surface energies, were 0.27 J/m² off (root mean square), but the 24 of a metal on a carbide, nitride or boride, mostly measured as liquid drops and then raised by 28% (the median by which the solid metals' calculated surface energies exceed their liquids' measured surface tensions), were 1.3 J/m² too high on average, and their differences hardly beat predicting none (1.15 against 1.26 J/m²). The work functions of 41 faces, nearly all of elements, were 0.31 eV off, and 0.11 eV too low on average. Works between other compounds, and the distance, are unchecked. About a fifth of the library was added after this comparison: most of its magnets, ordered alloys and semimetals, every crystal of over 24 atoms, and those with Pr, Nd or a noble gas.", "properties": {"work of separation": {"bar": "missed, with an error in a change of 1.18 J/m², against a bar of 0.45 and 1.44 for predicting no change", "least_change_taken_as_resolved": "1.45 J/m²"}, "contact potential": {"bar": "missed, with an error in a change of 0.41 eV, against a bar of 0.30 and 0.82 for predicting no change", "least_change_taken_as_resolved": "0.45 eV"}}}, "warnings": ["Nothing tests how far the two crystals would react in time, or whether this interface could be grown. Other faces, endings or oxygen contents can give very different values."], "caution": "Some of these results are doubtful; see the notes after them.", "substrate": {"formula": "V2C", "space_group": "Pbcn", "lattice_lengths_A": [4.504, 5.737, 4.997], "face": "(110)", "cells_in_the_ending": 1, "outer_planes_before_relaxing": "V₂, V₂ at 0.9 Å, V₂C₂ at 1.7 Å, V₂C₂ at 2.7 Å", "on_the_relaxed_bare_face": "each element's outermost atom lies at a depth of 0.0 Å for V and 1.4 Å for C", "bare_work_function_eV": 3.8}, "film": {"formula": "TiAl3", "space_group": "I4/mmm", "lattice_lengths_A": [3.816, 3.816, 8.548], "face": "(101)", "cells_in_the_ending": 1, "outer_planes_before_relaxing": "Al, Ti at 0.9 Å, Al at 1.7 Å, Al at 2.6 Å", "on_the_relaxed_bare_face": "each element's outermost atom lies at a depth of 0.0 Å for Al and 0.7 Å for Ti", "note": "The lattice lengths are the unstrained crystal's, and the bare levels the strained film's.", "bare_work_function_eV": 4.46}, "fit": "4 cells of TiAl₃(101) on 2 of V₂C(110), with [11-1] along [001], in 72.9 Å² and 160 atoms; the film is strained by +4.4% and −2.2% in the plane and −0.4% along its normal", "values": {"work_of_separation_J_per_m2": 4.91, "shortest_distance_across_A": 2.46, "contact_potential_eV": 0.66}, "standard_errors": {}, "definitions": {"work_of_separation_J_per_m2": "The energy to part the interface into two relaxed slabs, with the film still strained.", "shortest_distance_across_A": "The shortest distance between an atom of the substrate and one of the film.", "contact_potential_eV": "The film's work function less the substrate's, on the bare faces that join."}, "search": ["the learned potential PET-MAD, with D3's dispersion, relaxed 96 placings of 6 pairs of endings, and has a work of separation of 5.05 J/m² for this one", "V₂C ends, before relaxing and in one cell of its face, in V₂, V₂ at 0.9 Å, V₂C₂ at 1.7 Å, V₂C₂ at 2.7 Å", "TiAl₃ ends, before relaxing and in one cell of its face, in Al, Ti at 0.9 Å, Al at 1.7 Å, Al at 2.6 Å"], "other_endings": ["in the same DFT with V₂C ending in V₂, V₂C₂ at 0.9 Å, V₂C₂ at 1.8 Å, V₂ at 2.7 Å, which ranks 0.33 J/m² behind: contact potential +1.22 eV and work of separation 4.35 J/m², with a bare work function of 3.24 eV for V₂C and Al–C nearest across (its joined cell's furthest atom, of Al, moved 1.13 Å)", "in the same DFT with TiAl₃ ending in Al, Al at 0.9 Å, Ti at 1.7 Å, Al at 2.6 Å, which ranks 0.45 J/m² behind: contact potential +0.29 eV and work of separation 4.47 J/m², with a bare work function of 4.10 eV for TiAl₃ and Al–V nearest across (its joined cell's furthest atom, of Al, moved 1.51 Å; less sure, for a rearranged joined cell)"], "bonding": "shortest distance across 2.46 Å (Al–V, the film's atom first); contacts within 1.17 times their covalent radii and 0.7 Å of both atoms' shortest: Al–V 35.7 per nm² at 2.46–3.07 Å, Ti–V 19.2 per nm² at 2.60–3.06 Å", "structure": {"cell_A": [[4.997, 0.0, 0.0], [0.0, 14.588, 0.0], [0.0, 0.0, 40.32]], "symbols": "V V C C C C V V V V V V V V C C C C V V V V V V V V C C C C V V V V V V V V C C C C V V V V V V V V C C C C V V V V V V V V C C C C V V V V V V V V C C C C V V V V V V V V C C C C V V V V V V Al Al Ti Al Al Al Ti Al Al Al Ti Al Al Al Ti Al Al Al Ti Al Al Al Ti Al Al Al Ti Al Al Al Ti Al Al Al Ti Al Al Al Ti Al Al Al Ti Al Al Al Ti Al Al Al Ti Al Al Al Ti Al Al Al Ti Al Al Al Ti Al", "substrate_atoms": 96, "positions_from_the_learned_potential_A": [[3.0, 3.67, 6.94], [4.49, 7.31, 6.94], [3.87, 1.88, 6.82], [3.63, 5.53, 6.82], [1.24, 0.6, 7.6], [1.26, 4.25, 7.6], [2.04, 6.08, 7.77], [0.46, 2.43, 7.77], [2.89, 1.33, 8.47], [4.61, 4.97, 8.47], [2.14, 3.82, 9.44], [0.36, 0.17, 9.44], [2.86, 6.39, 10.25], [4.63, 2.74, 10.25], [3.76, 4.57, 10.3], [3.73, 0.92, 10.3], [1.26, 3.41, 11.2], [1.24, 7.06, 11.2], [2.12, 1.58, 11.24], [0.38, 5.22, 11.23], [2.88, 4.18, 12.07], [4.62, 0.53, 12.07], [2.12, 6.58, 12.96], [0.38, 2.93, 12.96], [2.88, 1.88, 13.78], [4.62, 5.52, 13.78], [3.75, 0.04, 13.84], [3.75, 3.69, 13.84], [1.24, 6.18, 14.72], [1.25, 2.54, 14.74], [2.12, 4.35, 14.78], [0.38, 0.72, 14.76], [2.87, 6.93, 15.58], [4.62, 3.29, 15.61], [2.12, 2.1, 16.53], [0.35, 5.69, 16.48], [2.86, 4.64, 17.4], [4.63, 1.04, 17.3], [3.75, 2.83, 17.43], [3.71, 6.47, 17.32], [1.25, 1.64, 18.31], [1.17, 5.33, 18.24], [2.05, 7.15, 18.2], [0.42, 3.45, 18.35], [2.93, 2.23, 19.23], [4.55, 6.22, 19.07], [1.97, 5.13, 20.01], [0.39, 1.16, 20.11], [3.0, 10.96, 6.94], [4.49, 0.02, 6.94], [3.87, 9.18, 6.82], [3.63, 12.82, 6.82], [1.24, 7.89, 7.6], [1.26, 11.54, 7.6], [2.04, 13.37, 7.77], [0.46, 9.73, 7.77], [2.89, 8.62, 8.47], [4.61, 12.27, 8.47], [2.14, 11.11, 9.44], [0.36, 7.46, 9.44], [2.86, 13.68, 10.25], [4.63, 10.03, 10.25], [3.76, 11.86, 10.3], [3.73, 8.21, 10.3], [1.26, 10.71, 11.2], [1.24, 14.35, 11.2], [2.12, 8.87, 11.24], [0.38, 12.52, 11.23], [2.88, 11.47, 12.07], [4.62, 7.83, 12.07], [2.12, 13.87, 12.96], [0.38, 10.23, 12.96], [2.88, 9.17, 13.78], [4.62, 12.82, 13.78], [3.75, 7.33, 13.84], [3.75, 10.98, 13.84], [1.25, 13.48, 14.72], [1.25, 9.84, 14.72], [2.12, 11.65, 14.77], [0.38, 8.0, 14.76], [2.88, 14.24, 15.59], [4.62, 10.58, 15.57], [2.11, 9.39, 16.5], [0.39, 13.03, 16.49], [2.93, 11.98, 17.39], [4.61, 8.33, 17.34], [3.75, 10.14, 17.33], [3.76, 13.8, 17.33], [1.26, 8.98, 18.27], [1.24, 12.67, 18.25], [2.15, 14.44, 18.28], [0.45, 10.81, 18.15], [2.95, 9.69, 19.09], [4.65, 13.61, 19.12], [1.87, 12.09, 20.05], [0.46, 9.0, 20.14], [2.8, 9.64, 33.5], [0.61, 10.86, 32.77], [4.5, 8.26, 31.94], [2.03, 9.31, 31.01], [4.59, 10.38, 30.18], [2.15, 11.45, 29.32], [0.95, 8.85, 28.46], [3.5, 9.9, 27.59], [1.05, 10.98, 26.73], [4.81, 8.33, 25.94], [2.29, 9.51, 24.92], [4.76, 10.33, 24.34], [0.99, 11.01, 22.25], [1.07, 8.56, 22.64], [0.09, 6.34, 21.67], [4.31, 11.48, 20.35], [1.55, 13.29, 33.5], [4.36, 14.51, 32.77], [3.25, 11.91, 31.94], [0.78, 12.96, 31.01], [3.34, 14.03, 30.18], [0.9, 0.51, 29.32], [4.69, 12.5, 28.46], [2.25, 13.55, 27.59], [4.8, 0.04, 26.73], [3.57, 12.15, 25.8], [1.16, 13.13, 24.78], [3.79, 14.38, 24.02], [1.42, 0.88, 23.19], [3.24, 12.1, 22.96], [3.42, 9.67, 21.88], [0.25, 13.59, 21.77], [0.3, 2.35, 33.5], [3.11, 3.56, 32.77], [2.0, 0.97, 31.94], [4.53, 2.02, 31.01], [2.09, 3.09, 30.18], [4.65, 4.16, 29.32], [3.44, 1.56, 28.46], [1.0, 2.6, 27.59], [3.55, 3.68, 26.73], [2.36, 1.1, 25.87], [4.94, 2.16, 25.04], [2.51, 3.21, 24.18], [0.02, 4.24, 23.35], [3.98, 1.87, 22.28], [2.73, 14.39, 21.05], [4.22, 4.0, 20.63], [4.05, 5.99, 33.5], [1.86, 7.21, 32.77], [0.75, 4.61, 31.94], [3.28, 5.66, 31.01], [0.84, 6.73, 30.18], [3.4, 7.81, 29.32], [2.2, 5.2, 28.46], [4.75, 6.25, 27.59], [2.3, 7.33, 26.73], [1.09, 4.67, 25.94], [3.61, 5.69, 25.1], [1.1, 6.67, 24.31], [3.59, 7.69, 23.49], [2.57, 5.33, 22.55], [1.53, 2.99, 21.51], [2.75, 7.47, 20.71]], "relaxed_positions_A": [[3.0, 3.67, 6.94], [4.49, 7.31, 6.94], [3.87, 1.88, 6.82], [3.63, 5.53, 6.82], [1.24, 0.6, 7.6], [1.26, 4.25, 7.6], [2.04, 6.08, 7.77], [0.46, 2.43, 7.77], [2.89, 1.33, 8.47], [4.61, 4.97, 8.47], [2.14, 3.82, 9.44], [0.36, 0.17, 9.44], [2.86, 6.39, 10.25], [4.63, 2.74, 10.25], [3.76, 4.57, 10.3], [3.73, 0.92, 10.3], [1.26, 3.41, 11.2], [1.24, 7.06, 11.2], [2.12, 1.58, 11.24], [0.38, 5.22, 11.23], [2.88, 4.18, 12.07], [4.62, 0.53, 12.07], [2.12, 6.58, 12.96], [0.38, 2.93, 12.96], [2.88, 1.88, 13.78], [4.62, 5.52, 13.78], [3.75, 0.04, 13.84], [3.75, 3.69, 13.84], [1.24, 6.19, 14.72], [1.25, 2.56, 14.73], [2.12, 4.36, 14.78], [0.38, 0.72, 14.78], [2.86, 6.95, 15.59], [4.61, 3.3, 15.62], [2.11, 2.08, 16.53], [0.34, 5.69, 16.49], [2.84, 4.65, 17.36], [4.62, 1.04, 17.31], [3.73, 2.83, 17.42], [3.71, 6.48, 17.34], [1.23, 1.65, 18.34], [1.16, 5.33, 18.27], [2.05, 7.15, 18.2], [0.4, 3.46, 18.33], [2.87, 2.35, 19.21], [4.54, 6.22, 19.1], [2.01, 5.13, 20.02], [0.36, 1.2, 20.12], [3.0, 10.96, 6.94], [4.49, 0.02, 6.94], [3.87, 9.18, 6.82], [3.63, 12.82, 6.82], [1.24, 7.89, 7.6], [1.26, 11.54, 7.6], [2.04, 13.37, 7.77], [0.46, 9.73, 7.77], [2.89, 8.62, 8.47], [4.61, 12.27, 8.47], [2.14, 11.11, 9.44], [0.36, 7.46, 9.44], [2.86, 13.68, 10.25], [4.63, 10.03, 10.25], [3.76, 11.86, 10.3], [3.73, 8.21, 10.3], [1.26, 10.71, 11.2], [1.24, 14.35, 11.2], [2.12, 8.87, 11.24], [0.38, 12.52, 11.23], [2.88, 11.47, 12.07], [4.62, 7.83, 12.07], [2.12, 13.87, 12.96], [0.38, 10.23, 12.96], [2.88, 9.17, 13.78], [4.62, 12.82, 13.78], [3.75, 7.33, 13.84], [3.75, 10.98, 13.84], [1.25, 13.5, 14.72], [1.25, 9.85, 14.72], [2.12, 11.66, 14.78], [0.38, 8.01, 14.78], [2.88, 14.26, 15.61], [4.62, 10.6, 15.59], [2.1, 9.38, 16.5], [0.39, 13.03, 16.49], [2.91, 11.99, 17.37], [4.61, 8.33, 17.34], [3.75, 10.14, 17.34], [3.76, 13.79, 17.35], [1.26, 8.99, 18.3], [1.25, 12.67, 18.27], [2.14, 14.44, 18.27], [0.45, 10.82, 18.17], [2.96, 9.71, 19.11], [4.65, 13.57, 19.12], [1.86, 12.15, 20.1], [0.39, 8.96, 20.13], [2.8, 9.63, 33.61], [0.6, 10.85, 32.87], [4.49, 8.25, 32.04], [2.03, 9.3, 31.11], [4.58, 10.37, 30.28], [2.14, 11.45, 29.42], [0.94, 8.84, 28.57], [3.49, 9.89, 27.7], [1.05, 10.97, 26.83], [4.81, 8.32, 26.02], [2.29, 9.5, 25.0], [4.76, 10.34, 24.41], [0.99, 11.04, 22.31], [1.09, 8.59, 22.69], [0.13, 6.34, 21.69], [4.3, 11.49, 20.39], [1.55, 13.28, 33.61], [4.35, 14.5, 32.87], [3.24, 11.9, 32.04], [0.78, 12.95, 31.11], [3.33, 14.02, 30.28], [0.89, 0.51, 29.42], [4.69, 12.49, 28.57], [2.24, 13.54, 27.7], [4.79, 0.03, 26.83], [3.57, 12.14, 25.9], [1.15, 13.11, 24.87], [3.83, 14.38, 24.12], [1.46, 0.87, 23.26], [3.26, 12.14, 23.0], [3.43, 9.69, 21.93], [0.29, 13.62, 21.78], [0.3, 2.34, 33.61], [3.1, 3.56, 32.87], [1.99, 0.96, 32.04], [4.52, 2.01, 31.11], [2.08, 3.08, 30.28], [4.64, 4.15, 29.42], [3.44, 1.55, 28.57], [0.99, 2.6, 27.7], [3.55, 3.68, 26.83], [2.36, 1.09, 25.96], [4.95, 2.15, 25.12], [2.52, 3.21, 24.27], [0.04, 4.25, 23.42], [4.03, 1.9, 22.39], [2.77, 14.5, 21.0], [4.25, 3.98, 20.68], [4.04, 5.99, 33.61], [1.85, 7.2, 32.87], [0.74, 4.6, 32.04], [3.28, 5.66, 31.11], [0.83, 6.73, 30.28], [3.39, 7.8, 29.42], [2.19, 5.19, 28.57], [4.74, 6.24, 27.7], [2.3, 7.32, 26.83], [1.1, 4.67, 26.03], [3.62, 5.7, 25.18], [1.12, 6.68, 24.37], [3.62, 7.7, 23.53], [2.6, 5.34, 22.58], [1.58, 2.99, 21.56], [2.77, 7.49, 20.73]], "largest_force_eV_per_A": 0.063}, "notes_on_the_results": {"warnings": ["The joined cell has rearranged, moving an atom of Al in TiAl₃ by 2.2 Å, and another search could end elsewhere."]}, "run_times": ["structure search with the learned potential PET-MAD and D3 (160 atoms): 709 s on 16 vCPUs (AMD EPYC).", "r²SCAN+rVV10 relaxation of a slab in our DFT code, 7 runs (64 to 160 atoms): 46 to 773 s each on 16 vCPUs (AMD EPYC).", "r²SCAN+rVV10 single point of a slab in our DFT code, 7 runs (64 to 160 atoms): 20 to 227 s each on 16 vCPUs (AMD EPYC, Intel Xeon)."]}